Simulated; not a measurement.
{"what": "Modifying a surface, as before an etch: added HF, on a rearranged form of bare β-Ga₂O₃(010)", "coverage": "1 HF molecule in the cell, which is 0.7 per nm², or 1/2 for each (1×1) cell of the unreconstructed face", "series": "The coverage changes, through 1, 4, 7, 10, 14 and 21 in the cell.", "method": "Plane-wave PAW DFT in our DFT code, with a smooth cutoff centred on 570 eV, a Γ-centred 2×2 mesh, a dipole correction, and Gaussian smearing of 0.02 eV, extrapolated to zero. Slabs and gases were relaxed in r²SCAN+rVV10. RPBE, rev-vdW-DF2 and HSE06 are single points on the r²SCAN+rVV10 structures and lattice, and of those only rev-vdW-DF2 has dispersion. The cell keeps the untreated lattice, so a modified layer can be strained. Energies have no zero-point, thermal or spin–orbit terms, and none is a barrier. Each slab's energy had a search for lower electronic states, spin-polarised ones included (a lighter one in HSE06). Each gas is the lowest of a few shapes, in each functional's own lowest spin, which needn't be the measured ground state.", "starting_surface": "Ga₄₈O₇₂, over 137.4 Å². The slab was cut from the bulk crystal, with 6 planes, of which the lowest 2 are held. Its back is bare and relaxed. All that, and any count in its name, describes the surface as it was first made. A further search with nothing added, on learned potentials and then in DFT, found a rearranged form, which is the start here. Its energy against the first, in eV a cell, is -1.19 in r²SCAN+rVV10, -2.11 in RPBE and -1.30 in rev-vdW-DF2. Back bonds broken: 10 Ga–O. New ones: 14 Ga–O. Atoms other than H, N, O, S and halogens that lie over 1.2 Å from the first places that they best match: 4 Ga (up to 4.7 Å). Its top, from which heights count, lies 1.4 Å above the first form's. A real surface needn't have this form.", "search": "Basin hopping with short anneals, on the learned potentials PET-MAD-XS and PET-MAD-S (1.6), which have no spin, tried 4,513 structures, with the added atoms on the surface, in its bonds and beneath it. The lowest from a search that began on the surface as it was first made was a start and a candidate too. The lowest structures with other added elements were also tried here, first on a learned potential. The surface's own atoms could move, but none was added or lost. A structure didn't count if a molecule had come off (but for a hydride that hydrogen bonds hold), if two like added atoms had bonded, if one lay among the held atoms, or if it stood over 6 Å above the starting top. DFT calculated 17 of them and relaxed 5, with PET-MAD-S choosing the optimiser's steps. The lowest in this cell needn't be the real surface's form, nor one that it can reach.", "known_errors": "This surface's values haven't been checked against measurements. On elemental metals, r²SCAN+rVV10 overbound 14 measured adatoms by a mean 12% of their bonds (0.41 eV), and RPBE erred by 5%. Against nine measured enthalpies of reactions among main-group gases, the bare electronic energies were off by a mean 2% (0.16 eV) in r²SCAN+rVV10, 8% in RPBE, 5% in rev-vdW-DF2 and 2% in HSE06. Against four of tungsten's fluorides, which also lack spin–orbit coupling, r²SCAN+rVV10 overbound by a mean 7% (0.9 eV). Removal energies haven't been checked against measurements, and aren't etch rates. They can jump by several eV between coverages, with how well the hole heals. Of about 1,600 whose remaining atoms another calculation also reached, a fifth were over 10% lower with the rest in its lowest known form. RPBE's removal energies can be far below the others'. In one test each on Si, TiN and HfO₂, relaxing the slabs in RPBE at its own volume raised them by 1, 5 and 19% (up to 0.65 eV), which closed under a fifth of that difference. A second search, twice as hard and from another seed, ended over 0.05 eV a cell above or below the first in 3 of 78 plain overlayers, and in 33 of 76 rebuilt layers. Those 33 differed by a median 3% of the mean reaction energy (0.04 eV), and four by over 10%. On the same structures and one k-point, VASP differed from our DFT code by a mean 0.7% in both 173 reaction energies (0.01 eV) and 100 removal energies (0.03 eV). Lower structures can still have been missed. A rebuilt layer's shift of levels depends on the structure that its search ended in, which all the methods share. In 76 such layers a second search moved it by a mean 22% (0.24 eV) in r²SCAN+rVV10, and by up to 2 eV, with a change of sign. It moved 78 plain overlayers' shifts by a mean 4%, and seven of those by 0.05 to 0.5 eV.", "lowest_structure_in_r²SCAN+rVV10": "Back bonds broken in the cell: 2. Added atoms that lie beneath a neighbour, other than H on N, O or a halogen: 0. Still whole: 0 of the 1 HF.", "reaction_energies_eV (negative is downhill)": [{"reaction": "HF(g) → HF(surface, split or whole)", "mean_from_the_starting_surface": {"r²SCAN+rVV10": -2.55, "RPBE": -1.6, "rev-vdW-DF2": -2.14, "HSE06": -2.24}, "methods_on_its_sign": "they agree"}], "the_modified_layer": {"about": "All in r²SCAN+rVV10, as means over each group. For the surface's own atoms, two numbers are the values before and after the modification. Bonds are judged by distance. A back bond joins two of the starting surface's atoms, other than H and terminal groups, and counts as broken once it's 25% longer or another atom has gone into it. ICOHP (more negative for a stronger covalent bond, and not a bond energy) and the bond order ICOBI come from our DFT code's own, still provisional projection, and compare only between bonds of the same elements. Bader's charges are left out where their basins are in doubt. Löwdin's depend on the projection, and show only trends.", "added_atoms": [{"atoms": "1 F, bonded to 2 Ga", "height_over_those_Å": 0.56, "Bader_charge_e": -0.78, "Löwdin_charge_e": -0.45, "F–Ga": {"length_Å": 1.951, "ICOHP_eV": -4.34, "ICOBI": 0.37}}, {"atoms": "1 H, bonded to 1 O", "height_over_those_Å": 0.19, "Bader_charge_e": 0.65, "Löwdin_charge_e": 0.4, "H–O": {"length_Å": 0.993, "ICOHP_eV": -8.99, "ICOBI": 0.69}}], "lowest_and_highest_added_atom_over_the_starting_top_Å": [-1.57, -1.14], "mean_distance_to_the_nearest_like_added_atom_Å": {"F": 11.59, "H": 11.59}, "the_surface's_atoms": [{"atoms": "2 Ga, bonded to 1 F of the added atoms", "rise_Å": 0.17, "Bader_charge_e": [1.96, 2.01], "change_of_Löwdin_charge_e": 0.04, "back_bonds_an_atom": {"before": 5.0, "kept": 4.0, "broken": 1.0}, "kept_back_bonds": {"to": "O", "length_Å": [1.934, 1.942], "ICOHP_eV": [-5.03, -5.08], "ICOBI": [0.531, 0.53]}}, {"atoms": "1 O, bonded to 1 H of the added atoms", "rise_Å": 0.18, "Bader_charge_e": [-1.32, -1.32], "change_of_Löwdin_charge_e": 0.06, "back_bonds_an_atom": {"before": 3.0, "kept": 2.0, "broken": 1.0}, "kept_back_bonds": {"to": "Ga", "length_Å": [1.848, 1.884], "ICOHP_eV": [-5.86, -5.31], "ICOBI": [0.615, 0.533]}}], "broken_back_bonds_in_the_cell": 2}, "levels_eV": {"about": "The edges are the highest filled and lowest empty levels on the mesh, from the vacuum over the top face. The whole slab's are often states of its untreated back, so the upper half's take only levels with a third or more of their weight above about the starting slab's middle, and can jump by 1 eV or more as a level crosses that share. They are a thin slab's, which may be surface states, and aren't the bulk's ionisation energy or electron affinity.", "edges": {"r²SCAN+rVV10": {"before": {"whole_slab": [-7.34, -5.38], "upper_half": [-7.34, -4.66]}, "after": {"whole_slab": [-7.2, -5.11], "upper_half": [-7.29, -4.47]}}, "HSE06": {"before": {"whole_slab": [-8.12, -5.04], "upper_half": [-8.12, -4.31]}, "after": {"whole_slab": [-8.03, -4.76], "upper_half": [-8.08, -4.12]}}}, "rise_of_the_vacuum_level_over_the_held_atoms'_potential": {"r²SCAN+rVV10": -0.29, "RPBE": -0.27, "rev-vdW-DF2": -0.27, "HSE06": -0.3}}, "other_structures": {"others_that_r²SCAN+rVV10_relaxed_to_within_0.01_to_0.2_eV_a_cell": 2, "some_with_other_sites_or_bonds (which needn't be the next lowest)": [{"r²SCAN+rVV10_energy_above_this_one_eV_a_cell": 0.34, "added_atoms": "1 F bonded to 1 Ga; 1 H bonded to 1 O. Broken bonds of the surface's own: 0."}]}, "structure": {"about": "Relaxed in r²SCAN+rVV10, in Cartesian Å, and without its 60 deepest atoms.", "cell": [[11.595, 0.0, 0.0], [-2.913, 11.854, 0.0], [0.0, 0.0, 27.0]], "added": ["H 7.68 5.92 10.01", "F -0.23 2.07 9.58"], "others": ["O -0.99 7.69 11.23", "O 9.98 4.18 11.20", "O 4.77 7.63 11.17", "O 4.20 4.08 11.12", "Ga -1.35 5.94 10.86", "Ga 4.47 5.86 10.84", "O 8.61 6.19 9.82", "Ga 9.77 3.12 9.79", "Ga -0.13 8.09 9.67", "O 8.49 1.75 9.66", "O 2.97 5.78 9.66", "O 0.39 10.07 9.65", "O 2.59 1.84 9.64", "O 6.19 10.00 9.64", "Ga 3.19 3.74 9.64", "O 6.00 5.96 9.64", "Ga 5.64 8.04 9.63", "O 0.02 6.06 9.58", "Ga 2.93 0.04 9.35", "Ga 5.82 11.79 9.35", "O 1.38 8.08 8.33", "Ga 2.89 6.96 8.32", "Ga 1.22 1.92 8.25", "Ga 8.71 7.10 8.25", "O 7.12 8.06 8.24", "O 1.62 3.82 8.23", "Ga 5.85 4.83 8.23", "Ga 0.11 4.92 8.22", "O -1.47 11.84 8.21", "O 7.26 0.02 8.20", "O 4.37 0.03 8.16", "O 10.11 3.94 8.13", "O 4.45 7.97 8.13", "O -1.32 8.05 8.13", "O 7.22 11.82 8.11", "O 7.38 3.80 8.11", "O 4.31 3.83 8.08", "Ga 1.46 9.97 8.06", "Ga 7.30 1.94 8.05", "Ga 7.25 9.94 8.01", "O 8.65 6.01 6.76", "O 2.83 5.96 6.74", "Ga 8.80 4.09 6.70", "O 5.85 5.90 6.69", "O 0.14 1.97 6.68", "O 2.75 9.89 6.68", "O 0.07 5.93 6.68", "Ga -1.48 10.83 6.68", "O 5.97 1.93 6.67", "Ga 4.31 10.84 6.66", "O 8.56 9.86 6.66", "Ga 4.35 1.09 6.65", "Ga 3.02 4.03 6.64", "O 0.10 9.80 6.62", "Ga 10.18 1.04 6.62", "O 2.78 2.07 6.61", "O 8.62 2.06 6.61", "O 5.87 9.79 6.60", "Ga 5.60 7.79 6.59", "Ga -0.17 7.82 6.58"]}, "run_times": ["r²SCAN+rVV10 relaxation of the starting surface in our DFT code, with other functionals' single points, 2 runs (120 atoms): 892 to 924 s each on 16 vCPUs (AMD EPYC, Intel Xeon 6975P-C).", "r²SCAN+rVV10 relaxations of a gas in our DFT code, with other functionals' single points (2 atoms): 1,851 s on 8 vCPUs (AMD EPYC).", "relaxations with the treatment undone, on the learned potential PET-MAD-S (1.6): 38 s on 16 vCPUs (AMD EPYC).", "HSE06 single points in our DFT code, from r²SCAN+rVV10's states, 2 runs (120 to 122 atoms): 2,071 to 2,570 s each on 32 vCPUs (AMD EPYC 9755, Intel Xeon).", "basin hopping on the learned potentials PET-MAD-XS and PET-MAD-S (1.6), 2 runs (122 atoms): 1,835 to 1,948 s each on 16 vCPUs (AMD EPYC).", "r²SCAN+rVV10 relaxations of a coverage's candidates in our DFT code, with other functionals' single points (122 atoms): 2,001 s on 16 vCPUs (AMD EPYC).", "relaxations with a learned potential, and not DFT (122 atoms): 1 s on one shared H100.", "a look for atoms to remove, on the learned potential PET-MAD-S (1.6): 2 s on 16 vCPUs (AMD EPYC)."]}